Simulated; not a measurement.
{"formula": "ZnS", "space_group": "P6_3mc", "property": "the elastic constants, and the bulk, shear and Young's moduli", "method": {"name": "small strains, starting from the crystal as relaxed in revPBE", "program": "our DFT code", "run_in": "revPBE", "as_run": ["Our DFT code strained the relaxed crystal, in revPBE."], "in_general": "The cell is strained slightly along each independent direction, its atoms are relaxed, and the elastic constants are read from the stresses, in the ground state's own method and magnetic order. The moduli are Hill's means for a dense polycrystal at 0 K. They say how a perfect crystal gives at first, and nothing of when it yields or breaks. Our DFT code, VASP or ABINIT gives the forces and stresses, and our own scripts fit the constants to them. Outside our DFT code they also relax the atoms, and they correct VASP's stress for its cutoff."}, "notes": ["Our DFT code strained the relaxed crystal, in revPBE."], "structure": {"cell": {"a": 3.881, "c": 6.358}, "sites": [["Zn", "2b", "1/3", "2/3", 0], ["S", "2b", "1/3", "2/3", 0.3749]], "relaxed_in": "revPBE", "starting_structure": "a measured one from the Crystallography Open Database"}, "values": {"bulk_modulus_in_GPa": 64, "shear_modulus_in_GPa": 32, "Young's_modulus_in_GPa": 82}, "notes_on_the_results": {"notes": ["Elastic constants in GPa (atoms relaxed under strains of about 1%, x along a and y in the plane of a and b): C₁₁ = 109, C₁₂ = 46.1, C₁₃ = 34.2, C₃₃ = 126, C₄₄ = 27.1.", "A polycrystal, by Hill's mean: bulk modulus 63.6 GPa, shear modulus 31.8 GPa, Young's modulus 81.8 GPa, Poisson's ratio 0.29."]}, "run_times": {"this_calculation": ["Our DFT code, revPBE relaxation in a fixed cell for the elastic constants, 4 runs (4 atoms, 320 k-points, 3 steps): 14 to 36 s each on 4 vCPUs (Intel Xeon), summing to 96 s."]}}